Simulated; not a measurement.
{"material": "amorphous Hf₆₄Al₂₉Zr₇ oxide", "family": "amorphous high-κ oxides", "design": {"base": "Hf", "second": "Al", "second_percent": 29, "third": "Zr", "third_percent": 7, "fourth": null, "fourth_percent": 0, "nitrogen": 0}, "nominal_atomic_percent": {"Al": 10.16, "Hf": 22.42, "O": 64.97, "Zr": 2.45}, "method": "The learned potential PET-MAD-S 1.6 cooled 6 melts of about 99 atoms (starting temperature 4000 to 4400 K) at 87 to 98 K/ps, with its pressure corrected to DFT's, to 45% of their starting temperature, and then to 300 K in a few ps. r²SCAN+rVV10 then relaxed each glass's atoms and volume at 0 K. Springs kept the hot anions from pairing. So fast a quench leaves more disorder than a real glass has, and the composition may really crystallise or unmix. VASP then calculated the cells in r²SCAN+rVV10 at one k-point, without spin. A cell counts as relaxed if no force is over 0.15 eV/Å. A learned potential proposes how the ions follow a strain or a field, and directions in which it slides are pinned. That can leave one cell's modulus a fifth too high. The moduli are Voigt's averages, an upper bound. Neighbours are counted within 1.32 times the cation's usual distance to its three nearest anions, and their means are over the cations. The mean bond length averages each kind of bond's median. The formation energy is from the elements' crystals and molecules, whose runs had their own cutoff and k-meshes, with no correction. The electrons' responses are plain r²SCAN's. The spectrum is of independent electrons on a finer mesh, with the empty bands raised by HSE06's shift. Tauc's line is fitted where α is 30,000 to 200,000 per cm, and no gap is given where it ends well below the cells' lowest transitions. The index is at 633 nm, from ε∞ in a finite field, with that spectrum's dispersion.", "check_against_measurements": {"summary": "Against measurements on dense films and bulk glasses of oxides and oxynitrides, this method's mean error, and its root-mean-square error in a change, were: density 1% low and 5% (45 cases); Young's modulus 18% low and 21% (29 cases); index 1% high and 3% (34 cases); dielectric constant κ 3% low and 37% (76 cases); Tauc gap 13% low and 23% (31 cases, and 1 with no value). Over amorphous materials of all sorts, they were 1% high and 2% for 50 bond lengths, and 1% high and 13% for 53 coordination numbers. No formation energy or thermal conductivity was compared.", "properties": {"density": {"bar": "met", "least_change_taken_as_resolved": "12%"}, "Young's modulus": {"bar": "missed, with an error in a change of 21% (23% among films), against a bar of 11% and 64% for predicting no change", "least_change_taken_as_resolved": "26%"}, "refractive index": {"bar": "missed, with an error in a change of 4.1% among films, against a bar of 3.5% and 19% for predicting no change", "least_change_taken_as_resolved": "7%"}, "dielectric constant κ": {"bar": "missed, with an error in a change of 37% (45% among films), against a bar of 15% and 90% for predicting no change", "least_change_taken_as_resolved": "57%"}, "Tauc gap": {"bar": "missed, with an error in a change of 23%, against a bar of 9% and 39% for predicting no change", "least_change_taken_as_resolved": "26%"}, "mean bond length": {"bar": "missed, with an error in a change of 2.7% among films, against a bar of 2% and 22% for predicting no change", "least_change_taken_as_resolved": "4%"}, "mean coordination number": {"bar": "missed, with an error in a change of 13% (15% among films), against a bar of 10% and 69% for predicting no change", "least_change_taken_as_resolved": "17%"}}}, "density_g_per_cm3": {"mean": 7.759, "standard_error": 0.068, "cells": 6}, "youngs_modulus_gpa": {"mean": 155.998, "standard_error": 6.507, "cells": 5}, "refractive_index": {"mean": 2.018, "standard_error": 0.01, "cells": 4}, "static_dielectric_constant": {"mean": 17.667, "standard_error": 0.593, "cells": 4}, "tauc_gap_ev": {"mean": 5.474, "standard_error": 0.064, "cells": 4}, "mean_coordination": {"mean": 5.899, "standard_error": 0.061, "cells": 6}, "mean_bond_length_angstrom": {"mean": 2.041, "standard_error": 0.004, "cells": 6}, "formation_energy_ev_per_atom": {"mean": -3.591, "standard_error": 0.005, "cells": 6}, "reuss_lower_bound_on_youngs_modulus_gpa": 143.343, "neighbours": {"Al": {"O": {"number": 4.667, "median_distance_angstrom": 1.815}}, "Hf": {"O": {"number": 6.383, "median_distance_angstrom": 2.104}}, "O": {"Al": {"number": 0.725, "median_distance_angstrom": 1.815}, "Hf": {"number": 2.199, "median_distance_angstrom": 2.104}, "Zr": {"number": 0.254, "median_distance_angstrom": 2.138}}, "Zr": {"O": {"number": 6.533, "median_distance_angstrom": 2.138}}}, "spectrum": {"note": "Near and below the gap it includes the defect states that so fast a quench leaves.", "photon_energy_ev": [4.5, 5.0, 5.5, 6.0, 6.5, 7.0, 7.5, 8.0, 8.5], "epsilon_2": [0.0, 0.001, 0.042, 0.334, 1.126, 2.274, 3.47, 4.364, 4.732]}, "notes_on_the_results": {"remarks": ["Cell 3 gave no elastic constants. They came out unstable, which this method's noise can cause.", "HSE06's highest filled and lowest empty levels at Γ, which may be a defect's, lie 5.41, 5.54, 5.25, 4.98 eV apart in the cells. It puts the six levels on each side of the gap 1.14 eV further apart, on average, than r²SCAN does.", "Tauc's line is fitted to the cells' mean r²SCAN spectrum of independent electrons, raised by that much, where α is 30,000 to 200,000 cm⁻¹. α first reaches 10,000 cm⁻¹ at 5.65 eV and 100,000 cm⁻¹ at 6.35 eV.", "The cells' own indices are 2.020, 1.999, 2.009, 2.044, and those cells' mean density is 7.844 g/cm³."]}, "run_times": ["melt and quench on the learned potential PET-MAD-S 1.6 (with VASP's single points, to correct its pressure), 6 runs (97 to 100 atoms): 6,585 to 10,537 s each on 4 vCPUs (AMD EPYC).", "r²SCAN+rVV10 relaxation in VASP, 6 runs (97 to 100 atoms): 393 to 998 s each on 16 vCPUs (AMD EPYC, Intel Xeon).", "r²SCAN response to a field in VASP, 4 runs (97 to 100 atoms): 861 to 1,939 s each on 16 vCPUs (AMD EPYC, Intel Xeon).", "r²SCAN+rVV10 force constants in VASP, 4 runs (97 to 100 atoms): 506 to 724 s each on 16 vCPUs (AMD EPYC, Intel Xeon).", "r²SCAN+rVV10 elastic constants in VASP, 5 runs (97 to 100 atoms): 1,069 to 1,395 s each on 16 vCPUs (AMD EPYC, Intel Xeon).", "HSE06 levels in VASP, 4 runs (97 to 100 atoms): 140 to 329 s each on 16 vCPUs (AMD EPYC, Intel Xeon).", "r²SCAN optical spectrum in VASP, 4 runs (97 to 100 atoms): 426 to 978 s each on 16 vCPUs (AMD EPYC, Intel Xeon).", "r²SCAN+rVV10 elastic constants in VASP, with no result: 1,427 s on 16 vCPUs (AMD EPYC)."]}